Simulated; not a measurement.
{"formula": "Ba2MgUO6", "space_group": "Fm-3m", "property": "surface energy and band edges", "of": {"face": "(1 1 1)", "termination": "half a plane of Mg, with BaO3 at 1.22 Å beneath it as cut"}, "method": {"name": "r²SCAN on a slab, with HSE06 for the band edges that are marked so", "program": "dft", "known_error": "In our tests on ten faces, ionisation energies were on average 0.4 eV off in HSE06 and 0.8 in r²SCAN, and up to 1.1 and 1.7 too low (MgO), and seven faces' affinities 0.3 and 0.4 eV off on average, and up to 0.9 and 1.2; the surface energy is untested."}, "notes": ["The band edges are the crystal's own, and leave out the face's states in the gap.", "The cut leaves half of one plane on each side, and a face that ends in a whole plane can have very different values.", "The cut breaks 19.7 Ba–O (2.97 Å) and 9.8 Mg–O (2.11 Å) bonds per nm², for the two new faces together.", "The slab is bare and stoichiometric. A learned potential (PET-OMat) chose its cut and starting positions, from which r²SCAN relaxed it, with its middle held. A reconstruction may have been missed.", "The remaining notes are on the crystal's structure and ground state.", "Where empty 5f levels set the gap, that in r²SCAN can be far narrower than a hybrid functional's, and we haven't tested it against measurement.", "With spin–orbit coupling a gap in r²SCAN is usually too narrow, so it needn't be nearer the real one than the gap without."], "structure": {"cell": {"a": 8.391}, "sites": [["Ba", "8c", 0.25, 0.25, 0.25], ["Mg", "4a", 0, 0, 0], ["U", "4b", 0.5, 0.5, 0.5], ["O", "24e", 0.2518, 0, 0]], "relaxed_in": "r²SCAN", "starting_structure": "a calculated one from the Materials Project", "slab": {"atoms": 100, "thickness_A": 24.2, "surface_cell": {"a": 5.93, "b": 10.28, "gamma": 90.0}}}, "values": {"surface_energy_J_per_m2": 1.06, "ionisation_energy_eV": 4.56, "electron_affinity_eV": 2.25, "ionisation_energy_hse06_eV": 5.28, "electron_affinity_hse06_eV": 1.34, "gap_at_face_eV": 2.06, "filled_surface_states_above_valence_top_eV": 0.25, "tensile_surface_stress_averaged_over_directions_N_per_m": -1.3, "outer_atoms_move_out_from_slab_middle_A": {"Mg": -0.52}}, "ground_state": {"method": "r²SCAN", "program": "dft", "energy_above_hull_meV_per_atom": 0, "magnetic_order": "none"}, "notes_on_the_results": {"notes": ["The band edges in HSE06 rest on its gap for the crystal, of 3.94 eV. Spin–orbit coupling, which is left out, may narrow this gap, as it does those of UO₃'s forms by 0.4 to 1.0 eV (Wei et al., 2025). Without it, HSE06's gaps for four of those are 0.3 to 1.3 eV wider than the measured ones.", "The values leave out spin–orbit coupling, which takes the crystal's gap from 2.31 to 2.01 eV, and can move both band edges."]}, "run_times": {"this_property": ["The learned potential PET-OMat, first guess at the structure, which DFT may not use (10 atoms): 8 s on 4 vCPUs (Intel Xeon).", "The learned potential PET-OMat, screening and relaxations of candidate slabs, 3 runs (at most 128 atoms): from 53 s (1 face) to 6.7 min (8 faces) on 16 vCPUs, summing to 9.6 min.", "r²SCAN single point, 6 runs (cell with vacuum): from 12 s (60 atoms, 6 k-points) to 42 s (60 atoms, 8 k-points) on 16 vCPUs, summing to 3.1 min.", "r²SCAN single point, 11 runs: from 13 s (10 atoms, 96 k-points) to 2.0 min (60 atoms, 12 k-points, cell with vacuum) on 4 vCPUs, summing to 7.3 min.", "r²SCAN relaxation in a fixed cell, 6 runs (cell with vacuum): from 10 s (30 atoms, 9 k-points, 6 steps) to 47 s (60 atoms, 6 k-points, 6 steps) on 16 vCPUs, summing to 2.8 min.", "r²SCAN relaxation in a fixed cell, 2 runs (6 k-points, cell with vacuum): 93 s (40 atoms, 7 steps) and 1.7 min (60 atoms, 5 steps) on 4 vCPUs (Intel Xeon 6975P-C).", "r²SCAN single point with band energies, 3 runs (cell with vacuum): from 24 s (50 atoms, 16 k-points, bands at 28 k-points) to 2.1 min (100 atoms, 8 k-points, bands at 18 k-points) on 16 vCPUs, summing to 3.5 min.", "r²SCAN single point with band energies (10 atoms, 4×4×4 k-mesh, bands at 1 k-point): 4 s on 4 vCPUs (AMD EPYC 9R45).", "r²SCAN single point with band energies (60 atoms, 12 k-points, bands at 22 k-points, cell with vacuum): 5 s on one H100 GPU.", "HSE06 single point with band energies (10 atoms, 4×4×4 k-mesh, bands at 2 k-points): 25 s on 16 vCPUs (AMD EPYC).", "HSE06 single point, 4 runs (cell with vacuum): from 1.9 min (30 atoms, 9 k-points) to 37 min (60 atoms, 6 k-points) on 16 vCPUs, summing to 51 min.", "Together these used 19 vCPU-hours and 5 s of an H100.", "These runs were for 4 cuts of its faces together."]}}